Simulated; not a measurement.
{"formula": "NaInBr4", "space_group": "P2_12_12_1", "property": "Raman spectrum", "method": {"name": "harmonic modes at Γ, from force constants by displacements in r²SCAN+rVV10, and Born charges and Raman tensors by perturbation theory in r²SCAN, with Placzek's formula for a powder's areas at 532 nm and 300 K, off resonance", "program": "The DFT code, with our own scripts for the modes, their symmetries and their areas", "known_error": "In our tests on 40 insulators, half of 110 measured Raman lines were met within 1.4%, and nine in ten within 7%; the line of largest area was the one that is measured strongest in 8 of 10 crystals (whose spectra we took from memory), and no efficiency was set against a measured one."}, "notes": ["Strongest means of largest area. Widths aren't calculated, and a narrow line may stand taller.", "Only a few kinds of bond are examined in naming a mode's motion, so it may also stretch others.", "Polar modes are given at their transverse frequencies, with only the Raman area that is scattered within about 15 cm⁻¹ of those. Their longitudinal and oblique waves scatter at other frequencies, and are left out of the lines, the total and the shares.", "Stability away from Γ wasn't calculated.", "The remaining notes are on the crystal's structure and ground state.", "The gap of a halide in r²SCAN+rVV10 is typically 25 to 35% too narrow, by our tests."], "values": {"lines_allowed_by_symmetry": 69, "strongest_line_cm-1": 188, "strongest_line_percent_of_area": 43, "strongest_line_efficiency_1e-9_per_cm_per_sr": 590, "total_efficiency_1e-9_per_cm_per_sr": 1400, "lines": [{"frequency_cm-1": 25, "symmetry": "A", "area_percent_of_strongest": null, "kinetic_energy_and_motion": "Br 64%, In 22%; shifts InBr₄ groups"}, {"frequency_cm-1": 30, "symmetry": "B2", "area_percent_of_strongest": null, "kinetic_energy_and_motion": "Br 69%, In 31%; shifts InBr₄ groups"}, {"frequency_cm-1": 33, "symmetry": "B1", "area_percent_of_strongest": null, "kinetic_energy_and_motion": "Br 62%, In 31%; shifts InBr₄ groups"}, {"frequency_cm-1": 35, "symmetry": "A", "area_percent_of_strongest": null, "kinetic_energy_and_motion": "Br 63%, In 34%; shifts InBr₄ groups"}, {"frequency_cm-1": 37, "symmetry": "A", "area_percent_of_strongest": null, "kinetic_energy_and_motion": "Br 88%"}, {"frequency_cm-1": 37, "symmetry": "B3", "area_percent_of_strongest": null, "kinetic_energy_and_motion": "Br 77%, In 21%"}, {"frequency_cm-1": 41, "symmetry": "B3", "area_percent_of_strongest": null, "kinetic_energy_and_motion": "Br 63%, In 35%; shifts InBr₄ groups"}, {"frequency_cm-1": 41, "symmetry": "B2", "area_percent_of_strongest": null, "kinetic_energy_and_motion": "Br 89%; turns InBr₄ groups"}, {"frequency_cm-1": 42, "symmetry": "A", "area_percent_of_strongest": null, "kinetic_energy_and_motion": "Br 80%; turns InBr₄ groups"}, {"frequency_cm-1": 45, "symmetry": "B1", "area_percent_of_strongest": null, "kinetic_energy_and_motion": "Br 75%, In 18%"}, {"frequency_cm-1": 45, "symmetry": "B2", "area_percent_of_strongest": null, "kinetic_energy_and_motion": "Br 72%, In 26%"}, {"frequency_cm-1": 45, "symmetry": "A", "area_percent_of_strongest": null, "kinetic_energy_and_motion": "Br 81%; turns InBr₄ groups"}, {"frequency_cm-1": 46, "symmetry": "B3", "area_percent_of_strongest": null, "kinetic_energy_and_motion": "Br 68%, In 27%"}, {"frequency_cm-1": 50, "symmetry": "A", "area_percent_of_strongest": 4, "kinetic_energy_and_motion": "Br 70%, In 23%"}, {"frequency_cm-1": 51, "symmetry": "B1", "area_percent_of_strongest": 2, "kinetic_energy_and_motion": "Br 68%, Na 18%"}, {"frequency_cm-1": 54, "symmetry": "B2", "area_percent_of_strongest": 4, "kinetic_energy_and_motion": "Br 72%, In 23%"}, {"frequency_cm-1": 56, "symmetry": "A", "area_percent_of_strongest": 5, "kinetic_energy_and_motion": "Br 92%; bends InBr₄ groups"}, {"frequency_cm-1": 56, "symmetry": "B3", "area_percent_of_strongest": 9, "kinetic_energy_and_motion": "Br 86%"}, {"frequency_cm-1": 58, "symmetry": "B2", "area_percent_of_strongest": "<1", "kinetic_energy_and_motion": "Br 91%; turns InBr₄ groups"}, {"frequency_cm-1": 58, "symmetry": "B1", "area_percent_of_strongest": 1, "kinetic_energy_and_motion": "Br 79%, In 19%"}, {"frequency_cm-1": 59, "symmetry": "B3", "area_percent_of_strongest": "<1", "kinetic_energy_and_motion": "Br 95%; bends InBr₄ groups"}, {"frequency_cm-1": 60, "symmetry": "B1", "area_percent_of_strongest": 2, "kinetic_energy_and_motion": "Br 78%, In 20%"}, {"frequency_cm-1": 60, "symmetry": "B3", "area_percent_of_strongest": 6, "kinetic_energy_and_motion": "Br 87%"}, {"frequency_cm-1": 65, "symmetry": "B1", "area_percent_of_strongest": 2, "kinetic_energy_and_motion": "Br 80%, Na 16%; bends InBr₄ groups"}, {"frequency_cm-1": 68, "symmetry": "A", "area_percent_of_strongest": "<1", "kinetic_energy_and_motion": "Br 65%, Na 18%, In 16%; bends InBr₄ groups"}, {"frequency_cm-1": 68, "symmetry": "B2", "area_percent_of_strongest": 7, "kinetic_energy_and_motion": "Br 74%, Na 20%; bends InBr₄ groups"}, {"frequency_cm-1": 70, "symmetry": "B3", "area_percent_of_strongest": 3, "kinetic_energy_and_motion": "Br 79%, In 17%; bends InBr₄ groups"}, {"frequency_cm-1": 72, "symmetry": "B1", "area_percent_of_strongest": 1, "kinetic_energy_and_motion": "Br 89%"}, {"frequency_cm-1": 73, "symmetry": "B2", "area_percent_of_strongest": 13, "kinetic_energy_and_motion": "Br 71%, Na 16%; bends InBr₄ groups"}, {"frequency_cm-1": 73, "symmetry": "B2", "area_percent_of_strongest": 3, "kinetic_energy_and_motion": "Br 79%; bends InBr₄ groups"}, {"frequency_cm-1": 74, "symmetry": "A", "area_percent_of_strongest": 7, "kinetic_energy_and_motion": "Br 72%, Na 18%; bends InBr₄ groups"}, {"frequency_cm-1": 75, "symmetry": "B3", "area_percent_of_strongest": "<1", "kinetic_energy_and_motion": "Br 88%; bends InBr₄ groups"}, {"frequency_cm-1": 79, "symmetry": "B1", "area_percent_of_strongest": 1, "kinetic_energy_and_motion": "Br 90%; bends InBr₄ groups"}, {"frequency_cm-1": 82, "symmetry": "B2", "area_percent_of_strongest": "<1", "kinetic_energy_and_motion": "Br 87%; bends InBr₄ groups"}, {"frequency_cm-1": 83, "symmetry": "A", "area_percent_of_strongest": 16, "kinetic_energy_and_motion": "Br 79%; bends InBr₄ groups"}, {"frequency_cm-1": 83, "symmetry": "B3", "area_percent_of_strongest": 1, "kinetic_energy_and_motion": "Br 85%; bends InBr₄ groups"}, {"frequency_cm-1": 83, "symmetry": "B1", "area_percent_of_strongest": "<1", "kinetic_energy_and_motion": "Br 81%; bends InBr₄ groups"}, {"frequency_cm-1": 86, "symmetry": "B2", "area_percent_of_strongest": "<1", "kinetic_energy_and_motion": "Br 68%, Na 23%; bends InBr₄ groups"}, {"frequency_cm-1": 88, "symmetry": "A", "area_percent_of_strongest": 8, "kinetic_energy_and_motion": "Br 78%; bends InBr₄ groups"}, {"frequency_cm-1": 91, "symmetry": "B1", "area_percent_of_strongest": "<1", "kinetic_energy_and_motion": "Br 86%; bends InBr₄ groups"}, {"frequency_cm-1": 99, "symmetry": "B3", "area_percent_of_strongest": 6, "kinetic_energy_and_motion": "Br 79%; bends InBr₄ groups"}, {"frequency_cm-1": 105, "symmetry": "A", "area_percent_of_strongest": 3, "kinetic_energy_and_motion": "Na 53%, Br 46%"}, {"frequency_cm-1": 107, "symmetry": "B1", "area_percent_of_strongest": "<1", "kinetic_energy_and_motion": "Br 51%, Na 45%"}, {"frequency_cm-1": 112, "symmetry": "B3", "area_percent_of_strongest": 1, "kinetic_energy_and_motion": "Na 63%, Br 36%"}, {"frequency_cm-1": 114, "symmetry": "B2", "area_percent_of_strongest": "<1", "kinetic_energy_and_motion": "Na 67%, Br 31%"}, {"frequency_cm-1": 117, "symmetry": "B2", "area_percent_of_strongest": "<1", "kinetic_energy_and_motion": "Na 54%, Br 44%"}, {"frequency_cm-1": 117, "symmetry": "A", "area_percent_of_strongest": "<1", "kinetic_energy_and_motion": "Na 59%, Br 38%"}, {"frequency_cm-1": 118, "symmetry": "B3", "area_percent_of_strongest": "<1", "kinetic_energy_and_motion": "Na 82%, Br 17%"}, {"frequency_cm-1": 119, "symmetry": "B1", "area_percent_of_strongest": "<1", "kinetic_energy_and_motion": "Na 77%, Br 21%"}, {"frequency_cm-1": 151, "symmetry": "A", "area_percent_of_strongest": "<1", "kinetic_energy_and_motion": "Na 86%"}, {"frequency_cm-1": 152, "symmetry": "B2", "area_percent_of_strongest": "<1", "kinetic_energy_and_motion": "Na 87%"}, {"frequency_cm-1": 153, "symmetry": "B1", "area_percent_of_strongest": "<1", "kinetic_energy_and_motion": "Na 88%"}, {"frequency_cm-1": 160, "symmetry": "B3", "area_percent_of_strongest": "<1", "kinetic_energy_and_motion": "Na 89%"}, {"frequency_cm-1": 187, "symmetry": "B2", "area_percent_of_strongest": "<1", "kinetic_energy_and_motion": "Br 99%; stretches In–Br symmetrically"}, {"frequency_cm-1": 188, "symmetry": "A", "area_percent_of_strongest": 100, "kinetic_energy_and_motion": "Br 98%; stretches In–Br symmetrically"}, {"frequency_cm-1": 189, "symmetry": "B3", "area_percent_of_strongest": "<1", "kinetic_energy_and_motion": "Br 98%; stretches In–Br symmetrically"}, {"frequency_cm-1": 191, "symmetry": "B1", "area_percent_of_strongest": "<1", "kinetic_energy_and_motion": "Br 98%; stretches In–Br symmetrically"}, {"frequency_cm-1": 214, "symmetry": "A", "area_percent_of_strongest": 4, "kinetic_energy_and_motion": "Br 61%, In 39%; stretches In–Br antisymmetrically"}, {"frequency_cm-1": 217, "symmetry": "B2", "area_percent_of_strongest": 1, "kinetic_energy_and_motion": "Br 61%, In 38%; stretches In–Br antisymmetrically"}, {"frequency_cm-1": 220, "symmetry": "B1", "area_percent_of_strongest": "<1", "kinetic_energy_and_motion": "Br 56%, In 43%; stretches In–Br antisymmetrically"}, {"frequency_cm-1": 224, "symmetry": "A", "area_percent_of_strongest": 5, "kinetic_energy_and_motion": "Br 59%, In 41%; stretches In–Br antisymmetrically"}, {"frequency_cm-1": 225, "symmetry": "B3", "area_percent_of_strongest": 2, "kinetic_energy_and_motion": "Br 54%, In 45%; stretches In–Br antisymmetrically"}, {"frequency_cm-1": 227, "symmetry": "B2", "area_percent_of_strongest": "<1", "kinetic_energy_and_motion": "Br 57%, In 43%; stretches In–Br antisymmetrically"}, {"frequency_cm-1": 229, "symmetry": "B3", "area_percent_of_strongest": "<1", "kinetic_energy_and_motion": "Br 55%, In 44%; stretches In–Br antisymmetrically"}, {"frequency_cm-1": 234, "symmetry": "B1", "area_percent_of_strongest": "<1", "kinetic_energy_and_motion": "Br 54%, In 45%; stretches In–Br antisymmetrically"}, {"frequency_cm-1": 236, "symmetry": "B2", "area_percent_of_strongest": 1, "kinetic_energy_and_motion": "Br 54%, In 46%; stretches In–Br antisymmetrically"}, {"frequency_cm-1": 238, "symmetry": "A", "area_percent_of_strongest": 5, "kinetic_energy_and_motion": "Br 52%, In 46%; stretches In–Br antisymmetrically"}, {"frequency_cm-1": 238, "symmetry": "B1", "area_percent_of_strongest": "<1", "kinetic_energy_and_motion": "Br 51%, In 49%; stretches In–Br antisymmetrically"}, {"frequency_cm-1": 245, "symmetry": "B3", "area_percent_of_strongest": "<1", "kinetic_energy_and_motion": "Br 53%, In 46%; stretches In–Br antisymmetrically"}], "optical_modes_by_where_symmetry_allows_them": {"Raman": "18A", "Raman and infrared": "17B1 + 17B2 + 17B3"}, "mean_electronic_permittivity": 3.24}, "structure": {"cell": {"a": 6.72, "b": 10.336, "c": 10.827}, "sites": [["Na", "4a", 0.0565, 0.0328, 0.145], ["In", "4a", 0.0289, 0.7431, 0.7867], ["Br", "4a", 0.1478, 0.5491, 0.9069], ["Br", "4a", 0.1527, 0.7529, 0.2086], ["Br", "4a", 0.1772, 0.9458, 0.8835], ["Br", "4a", 0.1876, 0.7427, 0.576]], "relaxed_in": "r²SCAN+rVV10", "starting_structure": "a measured one from the Crystallography Open Database"}, "ground_state": {"method": "r²SCAN+rVV10", "program": "dft", "energy_above_hull_meV_per_atom": 35, "magnetic_order": "none"}, "notes_on_the_results": {"notes": ["Its lines under 50 cm⁻¹ aren't counted among the strongest, in the shares or in the efficiencies. They lie close to the laser's own line, and their areas go nearly as the inverse square of an unsure frequency. As calculated, and in percent of the strongest line above 50 cm⁻¹, those areas are 4 at 25, under 1 at 30, under 1 at 33, 1 at 35, under 1 at 37, 3 at 37, under 1 at 41, under 1 at 41, 3 at 42, 1 at 45, 2 at 45, 2 at 45 and under 1 at 46 cm⁻¹.", "In the vibration at 188 cm⁻¹, with the largest move of an atom taken as 0.1 Å, the first-order changes of length include +0.07 to +0.11 Å for In–Br (2.52 to 2.55 Å long, and changing most at 2.53) and −0.06 to +0.03 Å for Na–Br (2.93 to 3.15 Å long, and changing most at 3.08).", "For the three strongest lines above 50 cm⁻¹, the sites with at least 15% of the kinetic energy are: Br2 (32%), Br3 (29%), Br1 (19%) and Br4 (18%) in the A line at 188 cm⁻¹; Br1 (34%) and Br3 (30%) in the A line at 83 cm⁻¹; Br4 (38%), Na (16%) and Br2 (15%) in the B2 line at 73 cm⁻¹. An element's sites are numbered in the structure's order."]}, "run_times": {"this_property": ["r²SCAN+rVV10 finite-difference Γ-point phonons with their ground state (24 atoms, 16 k-points): 3.4 min on 16 vCPUs (Intel Xeon).", "r²SCAN DFPT permittivity and Born charges with their ground state (24 atoms, 16 k-points, further k-points of its own for the field's response): 29 s on 16 vCPUs (AMD EPYC).", "r²SCAN DFPT Raman tensors and χ⁽²⁾ with their ground state (24 atoms, 12 k-points, further k-points of its own for the field's response): 15 min on 16 vCPUs (Intel Xeon).", "Together these used 5.1 vCPU-hours."]}}